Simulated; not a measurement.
{"formula": "Pt2AgZn", "space_group": "P4/mmm", "property": "relaxed structure and formation energy", "method": {"name": "r²SCAN", "program": "our DFT code", "known_error": "On alloys and other crystals with few anions or none in our tests, it missed measured formation enthalpies by 0.05 eV per atom and volumes by 1.5% on average. Its competing phases and elements may have used any of our builds. Put on one zero, their energies agreed within 0.13 meV per atom in nine of ten, but about one magnetic run in fifty ended in another state."}, "notes": ["A learned potential took the relaxation's first steps, and DFT finished it. No distortion of lower symmetry was looked for, except any that an order of spins or orbitals brings, so the crystal may be unstable against one.", "The values with spin–orbit coupling rest on a further run, with no atom moved. All the others leave it out. In our tests on six compounds, our DFT code and VASP differed by 0.01 eV per atom on average in the coupling's effect on the formation energy.", "The hull is built from a list of measured and predicted phases of these elements, in the same method. Most of those were relaxed by a learned potential and then loosely by DFT, which in a few left the potential's cell as it was.", "In our tests the cohesive energies of 22 transition metals missed by 0.4 eV per atom on average, and a compound carries its elements' errors in proportion.", "The states at the Fermi level are averaged over about 0.1 eV.", "The formation energy is relative to fcc Pt, fcc Ag and hcp Zn.", "Our list of phases has no other structure of this formula, so none was compared."], "structure": {"cell": {"a": 2.837, "c": 7.532}, "sites": [["Pt", "2g", 0, 0, 0.2741], ["Ag", "1c", 0.5, 0.5, 0], ["Zn", "1d", 0.5, 0.5, 0.5]], "relaxed_in": "r²SCAN", "before_relaxation": {"source": "a calculated one from the Alexandria database", "space_group": "P4/mmm", "cell": {"a": 2.855, "c": 7.656}, "sites": [["Pt", "2g", 0, 0, 0.2726], ["Ag", "1c", 0.5, 0.5, 0], ["Zn", "1d", 0.5, 0.5, 0.5]]}}, "values": {"formation_energy_eV_per_atom": -0.339, "energy_above_hull_meV_per_atom": 18, "cohesive_energy_eV_per_atom": 4.26, "band_gap_eV": 0.0, "states_at_fermi_level_per_eV_per_atom": 0.3, "unenhanced_sommerfeld_coefficient_mJ_per_K2_per_mol_of_atoms": 0.72, "density_g_per_cm3": 15.43, "volume_Å3_per_atom": 15.16, "magnetic_order": "none", "formation_energy_with_spin_orbit_eV_per_atom": -0.308, "band_gap_with_spin_orbit_eV": 0.0, "states_at_fermi_level_with_spin_orbit_per_eV_per_atom": 0.31, "dimensions_of_bonding": 3, "is_polar": false, "nearest_neighbours_Å": {"Pt–Zn": 2.63, "Ag–Ag": 2.84}, "neighbours": {"Pt": "4 Zn at 2.63 Å, 4 Pt at 2.84 Å and 4 Ag at 2.88 Å [cuboctahedron]", "Ag": "4 Ag at 2.84 Å and 8 Pt at 2.88 Å [cuboctahedron]", "Zn": "8 Pt at 2.63 Å and 4 Zn at 2.84 Å [cuboctahedron]"}, "shortest_distances_of_other_pairs_Å": {"Ag–Zn": 3.77}, "lowest_mixture_of_other_formulas": [{"formula": "PtAg", "space_group": "R-3m", "share_of_atoms": 0.5, "formation_energy_eV_per_atom": -0.082, "structure_is_from": "the Materials Project"}, {"formula": "PtZn", "space_group": "P4/mmm", "share_of_atoms": 0.5, "formation_energy_eV_per_atom": -0.632, "structure_is_from": "the Materials Project"}], "energy_above_that_mixture_meV_per_atom": 18}, "notes_on_the_results": {"notes": ["No lower state came from starting with parallel spins."]}, "run_times": {"relaxation_and_ground_state": ["The learned potential PET-MAD, first guess at the structure, which DFT may not use (4 atoms): 18 s on 4 vCPUs (AMD EPYC).", "Our DFT code, r²SCAN single point, 4 runs (4 atoms): from 3 s (486 k-points, light settings) to 8 s (486 k-points, spin-polarised, light settings) on 4 vCPUs (AMD EPYC), summing to 20 s.", "Our DFT code, r²SCAN relaxation (4 atoms, 588 k-points, 6 steps): 18 s on 4 vCPUs (AMD EPYC).", "Our DFT code, r²SCAN relaxation (4 atoms, 3,468 k-points, 6 steps): 14 s on 16 vCPUs (Intel Xeon).", "Our DFT code, r²SCAN single point with band energies (4 atoms, 726 k-points, bands at 288 k-points): 6 s on 4 vCPUs (AMD EPYC).", "Our DFT code, r²SCAN single point with density of states (4 atoms, 2,250 k-points): 9 s on 4 vCPUs (AMD EPYC).", "Our DFT code, r²SCAN+SOC single point with density of states (4 atoms, 2,250 k-points): 15 s on 16 vCPUs (Intel Xeon).", "Together these used 12 vCPU-minutes."]}}